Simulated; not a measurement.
{"film": "amorphous In–Ga–Zn oxide (In:Ga:Zn = 2:1:2)", "defect": "an oxygen vacancy", "method": "Plane-wave PAW DFT in VASP 6.6.1, with the potentials In_d, Ga_d_GW, Zn, O and H, at 450 eV, in a periodic amorphous cell of about 72 metal atoms, made self-consistent at the one k-point (¼, ¼, ¼). Each run begins with a rough one in PBEsol, which in a charged cell gives a BRMIX warning, as it starts from neutral atoms. Every run is a single point at a structure that r²SCAN relaxed in our DFT code, in a cell that a learned potential had quenched. A defect's structure is a minimum from a search about one site. It needn't be the lowest there, nor its charge the stable one. The cell has one defect for about 100 O, and a uniform background cancels any charge. Its O are matched to the perfect film's by the least movement, which also names any vacant site, and a distance from the defect is from the nearest of that site and its H. r²SCAN and LAK are meta-GGAs, and HSE06 is a screened hybrid. A quadrupole coupling, as NMR sees it, is C_Q = eQV_zz/h, where V_zz is the largest principal value in size of the electric field gradient at the nucleus, with the atoms at rest and no spin. η is that tensor's asymmetry, from 0 to 1, and near 1 the sign of C_Q means little. Q is 2.85783 for ²H, −25.58 for ¹⁷O, 772 for ¹¹⁵In, 107 for ⁷¹Ga and 122 for ⁶⁷Zn, in mb (Pyykkö, Mol. Phys. 116, 1328, 2018), the last good to 8%. The cores are frozen, so their polarisation is left out. The atoms described are any H, any hydroxyl's O, the nearest metal to any H on metal and, where electrons are trapped, the nearby metal or pair of metals whose spheres gain most s electrons in r²SCAN. Beside an H, those must also match the metals that hold the electrons in our DFT code. If that leaves no O or no metal, the most changed one is added, which is that within 4 Å whose 1s level the defect moves most, up or down. In, Ga and Zn count as bonded to O within 2.65, 2.35 and 2.5 Å, and to H within 2.45, 2.2 and 2.25, and H to O within 1.3.", "film's_making": "The film is modelled by 7 cubic, periodic and stoichiometric cells of 161 atoms, with no surface and no hydrogen of their own. A learned potential cooled each from a melt, at 10 K/ps from 1,900 to 700 K, at no pressure. 1 more of this film's cells was dropped for beginning to crystallise. r²SCAN relaxed the cells to zero pressure, though a cube keeps a shear stress of about 1 GPa, and aged them: it put a vacancy (neutral, and +2) or a proton at each O, or a hydride beside each metal atom, relaxed, undid that and relaxed again, and kept any form that was over 0.04 eV lower with no O–O or metal–metal bond. A wider search can still find lower ones. A sputtered or ALD film isn't made so, and its structure may differ.", "known_errors": "Against PySCF's r²SCAN with all electrons in 11 small molecules, the gradients at In, Ga and Zn were on average 10 to 12% too small with the usual potentials, and 2 to 4% with semicore ones, which free the next s and p shells. With either they were about 4% too small at O, and 3% too large at H. In four cells of amorphous InGaZnO₄, semicore potentials raised In's by 10%, Ga's by 9% and Zn's by 4%. No value here is corrected for that. In five defects' cells with the usual potentials, a cutoff of 600 eV or four k-points moved an element's in r²SCAN by under 1% on average. No larger cell was tried, and no second code has repeated a film.", "lab_check": "Against seven measured couplings of Zn, Ga and O in crystalline oxides and hydroxides, r²SCAN's median miss was 20%, which misses our bar of 15%, LAK's 20% and HSE06's 18%. r²SCAN's were 20 to 26% too small at three Ga, 43% at the one Zn, and up to 17% too large at three O. With semicore potentials, which we tried afterwards, its median miss was 18%. We found none at In or H, or in a film.", "series": "Quadrupole couplings: oxygen vacancies in amorphous In–Ga–Zn oxide (In:Ga:Zn = 2:1:2)", "cell": {"name": "cell 4, site 157", "atoms_with_no_defect": "In28 Ga14 Zn28 O91", "side_Å": 12.72, "film's_density_g/cm³": 6.03}, "charge": "0", "metals_about_the_vacant_site_in_the_perfect_film": "InGa2", "atoms_within_4_Å_of_the_defect_or_described_below,_by_their_numbers_in_this_cell,_xyz_in_Å": "the vacant site: 0.00 0.00 0.00; Ga 29: 0.23 -0.20 1.21; In 21: -1.55 -0.90 -0.74; Ga 35: 0.74 1.34 -1.48; O 134: 2.10 0.23 -0.95; O 106: -0.70 0.48 -2.28; O 149: 1.34 -1.66 1.62; O 102: 0.46 2.67 -0.14; O 87: 0.86 1.09 2.45; O 124: -1.02 -0.86 2.57; O 133: -1.27 -2.72 0.38; O 73: -0.66 -2.25 -2.20; Ga 41: 0.17 2.72 1.94; O 130: -3.30 -0.04 0.68; Zn 50: 2.64 -1.56 -1.47; Zn 67: -2.88 1.97 0.37; O 113: -1.69 2.58 1.77; Zn 53: -0.08 -3.07 1.98; Ga 36: -2.79 -0.53 2.44; O 123: -2.33 2.59 -1.44; O 76: -3.27 -0.35 -1.99; Ga 32: 3.13 -1.80 1.55; Ga 39: -2.39 1.14 -2.94", "about_this_form": ["In r²SCAN this form's highest filled level lies over the conduction edge or within 0.3 eV of it, so in a larger cell the band may take its electrons."], "nuclei": [{"nucleus": "¹⁷O of atom 149", "is": "the most changed O within 4 Å", "neighbours_(and_how_many_O_each_metal_has)": "Ga at 1.79 Å (4 O), Ga at 1.88 Å (3 O), Zn at 2.03 Å (6 O)", "from_the_defect_Å": 2.68, "in_the_perfect_film": "Ga at 1.84 Å (5 O), Ga at 1.85 Å (4 O), Zn at 2.12 Å (5 O), Zn at 2.29 Å (5 O)", "moved_from_there_Å": 0.45, "in_the_perfect_film_in_r²SCAN": {"C_Q_MHz": 3.09, "η": 0.56}, "C_Q_MHz": {"r²SCAN": 4.65, "LAK": 4.36, "HSE06": 4.83}, "η": {"r²SCAN": 0.72, "LAK": 0.72, "HSE06": 0.74}}, {"nucleus": "⁷¹Ga of atom 29", "is": "a metal with a share of the trapped electrons", "neighbours": "O at 1.88, 1.90 and 1.96 Å; nearest metal In at 2.73 Å", "from_the_defect_Å": 1.24, "in_the_perfect_film": "O at 1.78, 1.84, 1.85 and 1.86 Å; nearest metal Zn at 2.81 Å", "moved_from_there_Å": 0.57, "s_electrons_gained_in_r²SCAN": 0.11, "in_the_perfect_film_in_r²SCAN": {"C_Q_MHz": -15.6, "η": 0.86}, "C_Q_MHz": {"r²SCAN": -22.4, "LAK": -24.9, "HSE06": -24.1}, "η": {"r²SCAN": 0.73, "LAK": 0.66, "HSE06": 0.7}}, {"nucleus": "¹¹⁵In of atom 21", "is": "a metal with a share of the trapped electrons", "neighbours": "O at 2.15, 2.18, 2.19, 2.24 and 2.41 Å; nearest metal Ga at 2.73 Å", "from_the_defect_Å": 1.94, "in_the_perfect_film": "O at 2.14, 2.15, 2.15, 2.18, 2.23 and 2.27 Å; nearest metal Ga at 3.11 Å", "moved_from_there_Å": 0.2, "s_electrons_gained_in_r²SCAN": 0.08, "in_the_perfect_film_in_r²SCAN": {"C_Q_MHz": 115, "η": 0.64}, "C_Q_MHz": {"r²SCAN": -142, "LAK": -146, "HSE06": -150}, "η": {"r²SCAN": 0.94, "LAK": 0.97, "HSE06": 0.99}}], "other_atoms_within_4_Å": {"columns": "the atom (and its neighbours), its distance from the defect in Å, C_Q in MHz in the perfect film in r²SCAN, the same here in r²SCAN, LAK and HSE06, and η here in r²SCAN", "rows": ["Ga 35 (4 O, was 5 O) 2.12 -8.0 12.8 13.0 13.3 0.92", "O 134 (InGaZn, was In2GaZn) 2.32 -2.76 -4.38 -4.16 -4.58 0.94", "O 106 (In2Ga2) 2.43 -2.58 -3.40 -3.30 -3.56 0.18", "O 102 (In2Ga2) 2.71 2.41 -2.99 -2.91 -3.00 0.79", "O 87 (Ga2Zn, was InGa2) 2.82 3.07 3.14 2.93 3.24 0.18", "O 124 (Ga2Zn2, was Ga2Zn) 2.89 -4.41 -3.21 -3.12 -3.41 0.52", "O 133 (In3Zn) 3.02 2.09 1.78 1.63 1.84 0.63", "O 73 (In3) 3.22 4.63 4.71 4.28 5.04 0.58", "Ga 41 (5 O) 3.35 -20.2 -14.8 -14.9 -15.5 0.96", "O 130 (InGaZn3) 3.37 -1.67 -1.07 -1.06 -1.19 0.81", "Zn 50 (4 O) 3.40 -27.1 -22.9 -23.4 -24.3 0.50", "Zn 67 (4 O) 3.50 11.9 15.6 16.0 16.0 0.37", "O 113 (GaZn2) 3.55 5.17 5.28 4.92 5.45 0.43", "Zn 53 (6 O, was 5 O) 3.66 -18.6 17.3 17.7 17.4 0.79", "Ga 36 (4 O) 3.74 12.4 -18.2 -18.4 -19.2 0.42", "O 123 (In2GaZn) 3.77 3.35 3.54 3.37 3.64 0.34", "O 76 (In2GaZn) 3.84 2.80 3.19 3.02 3.36 0.38", "Ga 32 (4 O, was 5 O) 3.93 -22.0 22.3 22.4 23.2 0.65", "Ga 39 (6 O) 3.96 14.2 12.2 12.4 12.7 0.20"]}, "run_times": ["r²SCAN ground state, with core levels and field gradients, in VASP, 2 runs (160 to 161 atoms): 646 to 863 s each on 16 vCPUs (Intel Xeon).", "LAK ground state, with core levels and field gradients, in VASP (160 atoms): 598 s on 16 vCPUs (Intel Xeon).", "HSE06 ground state, with core levels and field gradients, in VASP (160 atoms): 4,072 s on 16 vCPUs (AMD EPYC)."]}